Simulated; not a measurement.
{"formula": "Na3YIn2O6", "space_group": "C2/m", "property": "orbital make-up of the electronic states", "method": {"name": "r²SCAN, with Löwdin's projections of the states", "program": "our DFT code", "known_error": "In our tests on 61 crystals, our DFT code and VASP agreed within 0.05 eV on a centre and 1 point on a share nine times in ten, but another choice of orbitals often changes a share by 10 to 60% of itself, and typically moves a centre by 0.1 eV, or by 0.3 for an early metal's d and 0.7 for a metal's p."}, "notes": ["Our DFT code projects the states on free atoms' orbitals, made orthogonal by Löwdin's method, and our own script averages over energy, so counts and shares are approximate.", "A shell's centre is the mean energy of the middle 80% of its filled states, over all its element's atoms, and its marks are the means around their 10% and 90% points. Its count includes its share of the bonds, so a formally empty shell has one too.", "What a shell has below the lowest energy that is counted, as in the 2s bands of N, O and F, is left out, so its count can be short.", "Energies are from the valence-band top, and states are counted down to −12 eV, or −17 for In 5s. A shell may have gaps between its marks, so its centre is a mean and needn't be a level. Weight in a distant band can pull a mark far out, and the centre too.", "The shares of the highest filled and the lowest empty state are means over any states that are degenerate with them. Those within 0.3 eV can differ, since a flatter band nearby can outweigh that state.", "The d shell of Y is wide enough to take in part of the neighbours' states, so its weight in the filled states can be too high.", "These states are calculated without spin–orbit coupling, which would split In 5p.", "The remaining notes are on the crystal's structure and ground state.", "The gap in r²SCAN is typically 20 to 30% too narrow, by our tests."], "caution": "Some of these results are doubtful; see the notes after them.", "values": {"filled_shells": {"Y 4d": {"electrons_per_atom": 1.2, "centre_eV": -2.25, "lower_mark_eV": -4.3, "upper_mark_eV": -0.8}, "In 5s": {"electrons_per_atom": 0.6, "centre_eV": -4.19, "lower_mark_eV": -9.8, "upper_mark_eV": -3.6}, "In 5p": {"electrons_per_atom": 0.7, "centre_eV": -2.36, "lower_mark_eV": -3.0, "upper_mark_eV": -1.2}, "O 2p": {"electrons_per_atom": 5.1, "centre_eV": -1.24, "lower_mark_eV": -3.3, "upper_mark_eV": -0.2}}, "shares_within_0.3_eV_of_the_valence_band_top_percent": {"O 2p": 95, "Y 4d": 1, "the rest": 4}, "shares_within_0.3_eV_of_the_conduction_band_bottom_percent": {"In 5s": 22, "O 2p": 11, "Y 4d": 3, "the rest": 63}, "shares_of_the_highest_filled_state_percent": {"O 2p": 96, "the rest": 4}, "shares_of_the_lowest_empty_state_percent": {"In 5s": 21, "O 2p": 8, "Y 4d": 3, "the rest": 68}}, "structure": {"cell": {"a": 5.688, "b": 9.86, "c": 5.808, "beta": 108.94}, "sites": [["Na", "2a", 0, 0, 0], ["Na", "4g", 0, 0.3283, 0], ["Y", "2d", 0, 0.5, 0.5], ["In", "4h", 0, 0.1664, 0.5], ["O", "4i", 0.23, 0, 0.7167], ["O", "8j", 0.2423, 0.3292, 0.715]], "relaxed_in": "r²SCAN", "starting_structure": "a calculated one from the Alexandria database"}, "ground_state": {"method": "r²SCAN", "program": "our DFT code", "energy_above_hull_meV_per_atom": 24, "magnetic_order": "none"}, "notes_on_the_results": {"notes": ["The rest of the states lies in shells that aren't named, such as most elements' outer s, or in no orbital, as between the atoms. At the conduction-band bottom it is so large that the named shells are a poor description. Most metals' empty p shells aren't projected on, so their neighbours' counts and shares take in part of that weight."]}, "run_times": {"this_property": ["Our DFT code, r²SCAN single point with density of states (12 atoms, 180 k-points, 1,440-point k-mesh for the density of states): 28 s on 16 vCPUs (Intel Xeon)."]}}